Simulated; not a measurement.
{"formula": "SrZnCr2O8", "space_group": "R-3", "property": "effective masses", "method": {"name": "r²SCAN without spin–orbit coupling or phonons, as the bare bands' conductivity masses, averaged over each edge's carriers at 300 K", "program": "The DFT code and BoltzTraP2 26.3.1"}, "notes": ["A carrier's mass is the harmonic mean over directions.", "The distance to the next band is the least at one k-point, among the states within 0.1 eV of the edge.", "Coordinates of k are in the reciprocal axes of the conventional cell.", "The remaining notes are on the crystal's structure and ground state.", "In a chromate or an alkali metal's vanadate, the gap in r²SCAN can be too wide, as four were by 15 to 23% in our tests."], "caution": "Some of these results are doubtful; see the notes after them.", "structure": {"cell": {"a": 4.942, "c": 21.177}, "sites": [["Sr", "3a", 0, 0, 0], ["Zn", "3b", 0, 0, 0.5], ["Cr", "6c", 0, 0, 0.2468], ["O", "6c", 0, 0, 0.3241], ["O", "18f", 0.0033, 0.3198, 0.2246]], "relaxed_in": "r²SCAN", "starting_structure": "a calculated one from the Alexandria database"}, "values": {"electron_mass_mₑ": 5.4, "electron_masses_by_direction_mₑ": {"in the ab plane": 4.2, "along c": 13}, "electron_density_of_states_mass_mₑ": 13, "effective_density_of_conduction_states_at_300_K_per_cm3": 1.2e+21, "conduction_bottom_at": "near k = (0.62, −0.36, 0.83)", "distance_to_the_next_conduction_band_eV": 0.04, "hole_mass_mₑ": 4.2, "hole_masses_by_direction_mₑ": {"in the ab plane": 2.9, "along c": 32}, "hole_density_of_states_mass_mₑ": 13, "effective_density_of_valence_states_at_300_K_per_cm3": 1.1e+21, "valence_top_at": "zone-boundary point k = (0, 0.5, 1)", "distance_to_the_next_valence_band_eV": 0.01}, "ground_state": {"method": "r²SCAN", "program": "dft", "energy_above_hull_meV_per_atom": 55, "magnetic_order": "none"}, "notes_on_the_results": {"on_the_method": {"known_error": "We have no test on bands as narrow as its electrons' and holes', whose masses depend strongly on the functional, and whose real carriers often hop as small polarons."}}, "run_times": {"this_property": ["r²SCAN single point with band energies, 2 runs (12 atoms, 81 k-points): 7 s (bands at 1 k-point) and 11 s (bands at 68 k-points) on 4 vCPUs (AMD EPYC).", "r²SCAN single point with band energies, 4 runs (12 atoms, 81 k-points): from 10 s (bands at 270 k-points) to 13 s (bands at 320 k-points) on 16 vCPUs (AMD EPYC), summing to 48 s.", "BoltzTraP2, band interpolation and Boltzmann transport (12 atoms, 8 bands, 596 irreducible k-points): 10 s on 4 vCPUs (AMD EPYC).", "Together these used 15 vCPU-minutes."]}}